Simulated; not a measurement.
{"formula": "Y3Pd3Al8", "space_group": "Immm", "property": "relaxed structure and formation energy", "method": {"name": "r²SCAN", "program": "dft", "known_error": "On alloys and other crystals with few anions or none in our tests, it missed measured formation enthalpies by 0.05 eV per atom and volumes by 1.5% on average. Its competing phases and elements may have used any of our builds. Put on one zero, their energies agreed within 0.13 meV per atom in nine of ten, but about one magnetic run in fifty ended in another state."}, "notes": ["A learned potential took the relaxation's first steps, and DFT finished it. No distortion of lower symmetry was looked for, except any that an order of spins or orbitals brings, so the crystal may be unstable against one.", "The hull is built from a list of measured and predicted phases of these elements, in the same method. Most of those were relaxed by a learned potential and then loosely by DFT, which in a few left the potential's cell as it was.", "In our tests the cohesive energies of 22 transition metals missed by 0.4 eV per atom on average, and a compound carries its elements' errors in proportion.", "The states at the Fermi level are averaged over about 0.1 eV.", "A label such as Y1 counts that element's sites, in the structure's order.", "The formation energy is relative to hcp Y (ferromagnetic in r²SCAN, unlike the real metal; the moments lower that metal by about 40 meV per Y atom), fcc Pd (ferromagnetic in r²SCAN, unlike the real metal; the moments lower that metal by about 10 meV per Pd atom) and fcc Al."], "values": {"formation_energy_eV_per_atom": -0.731, "energy_above_hull_meV_per_atom": 52, "cohesive_energy_eV_per_atom": 4.55, "band_gap_eV": 0.0, "states_at_fermi_level_per_eV_per_atom": 0.35, "unenhanced_sommerfeld_coefficient_mJ_per_K2_per_mol_of_atoms": 0.82, "density_g_per_cm3": 5.11, "volume_Å3_per_atom": 18.63, "magnetic_order": "none", "dimensions_of_bonding": 3, "is_polar": false, "nearest_neighbours_Å": {"Pd–Al": 2.52, "Y–Pd": 3.1, "Y–Al": 3.11}, "neighbours": {"Y1": "12 Al (4 at 3.18 and 8 at 3.22 Å), 4 Pd at 3.59 Å and 2 Y at 3.82 Å", "Y2": "4 Pd (2 at 3.10 and 2 at 3.15 Å), 12 Al (8 at 3.11 to 3.14 and 4 at 3.64 to 3.66 Å) and 1 Y at 3.82 Å", "Pd1": "4 Al at 2.60 Å, 4 Pd at 3.00 Å and 4 Y at 3.15 Å [distorted cuboctahedron]", "Pd2": "6 Al (2 at 2.52 and 4 at 2.61 Å), 2 Pd at 3.00 Å and 2 Y at 3.10 Å", "Al1": "3 Pd (1 at 2.60 and 2 at 2.61 Å), 4 Al (2 at 2.67, 1 at 2.76 and 1 at 2.96 Å) and 4 Y (2 at 3.14, 1 at 3.18 and 1 at 3.66 Å)", "Al2": "1 Pd at 2.52 Å, 4 Al (1 at 2.65, 2 at 2.67 and 1 at 2.76 Å) and 4 Y (2 at 3.11 and 2 at 3.22 Å)"}, "lowest_mixture_of_other_formulas": [{"formula": "Y3Pd2Al7", "space_group": "R-3m", "share_of_atoms": 0.652, "formation_energy_eV_per_atom": -0.747, "structure_is_from": "Alexandria"}, {"formula": "YPd2Al3", "space_group": "P6/mmm", "share_of_atoms": 0.233, "formation_energy_eV_per_atom": -0.902, "structure_is_by_analogy": true}, {"formula": "Y4Pd9Al24", "space_group": "P-1", "share_of_atoms": 0.115, "formation_energy_eV_per_atom": -0.752, "structure_is_by_analogy": true}], "energy_above_that_mixture_meV_per_atom": 52}, "structure": {"cell": {"a": 4.305, "b": 9.914, "c": 12.22}, "sites": [["Y", "2a", 0, 0, 0], ["Y", "4i", 0, 0, 0.3123], ["Pd", "2d", 0.5, 0, 0.5], ["Pd", "4h", 0, 0.2106, 0.5], ["Al", "8l", 0, 0.2839, 0.1211], ["Al", "8l", 0, 0.3663, 0.3366]], "relaxed_in": "r²SCAN", "before_relaxation": {"source": "a calculated one from the Alexandria database", "space_group": "Immm", "cell": {"a": 4.34, "b": 9.915, "c": 12.285}, "sites": [["Y", "2a", 0, 0, 0], ["Y", "4i", 0, 0, 0.3109], ["Pd", "2d", 0.5, 0, 0.5], ["Pd", "4h", 0, 0.21, 0.5], ["Al", "8l", 0, 0.2838, 0.1223], ["Al", "8l", 0, 0.3666, 0.3372]]}}, "notes_on_the_results": {"notes": ["Another structure of this formula, one from Alexandria in space group C2/m, lies 4 meV per atom below the crystal, which counts as a tie, and has nearly the same volume.", "No lower state came from starting with parallel or opposed spins."]}, "run_times": {"relaxation_and_ground_state": ["The learned potential PET-MAD, first guess at the structure, which DFT may not use (14 atoms): 11 s on 4 vCPUs (AMD EPYC).", "r²SCAN single point, 4 runs (14 atoms): from 12 s (192 k-points, light settings) to 37 s (40 k-points, spin-polarised) on 4 vCPUs, summing to 80 s.", "r²SCAN single point, 10 runs: from 6 s (14 atoms, 135 k-points, spin-polarised, light settings) to 19 s (28 atoms, 72 k-points, spin-polarised, light settings) on 16 vCPUs (AMD EPYC), summing to 1.9 min.", "r²SCAN relaxation (14 atoms, 135 k-points, 5 steps): 9 s on 16 vCPUs (AMD EPYC).", "r²SCAN single point with band energies (14 atoms, 160 k-points, bands at 166 k-points): 9 s on 16 vCPUs (AMD EPYC).", "Together these used 41 vCPU-minutes."]}}